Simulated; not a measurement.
{"property": "XPS core-level shifts at a defect", "host": "bixbyite In₂O₃", "formula": "In2O3", "space_group": "Ia-3", "defect": "Sc on a site of In", "symbol": "Sc_In(0)", "charge": 0, "series": ["Core-level shifts of the host's atoms around a guest on a site of In in bixbyite In₂O₃"], "method": "Every value is calculated by DFT, and not measured, in the plane-wave PAW program VASP 6.6.1. The cell has 160 sites, on a lattice from r²SCAN in our DFT code, with one mean-value k-point, a cutoff of 410 eV and the PAW files In_d, O and Sc_sv. The start is the lowest state of this charge in an earlier search of many sites, shapes and spins, in r²SCAN and HSE06. Its relaxation is in the meta-GGA r²SCAN, as a closed shell. That state's bonds, charges and core levels are used to choose at most three atoms, within 5.5 Å of the defect. On that structure, r²SCAN, the screened hybrid HSE06 and the GGA PBEsol give each one's binding energy as the difference of two total energies (ΔSCF), without and with a whole core hole. Its electron leaves the cell, the valence electrons relax, and the atoms and the other core electrons are held. The hole has no spin, and there is no spin–orbit coupling. Such an energy holds a constant of the PAW file, so only its shift is given, from a reference in the same supercell. Our own code aligns each cell with the perfect one by its far atoms' core levels, and takes out the potential of a charged defect's images, as Kumagai and Oba's point charges (Phys. Rev. B 89, 195205) in the crystal's calculated static permittivity. Bader charges are from critic2, with the smooth valence density summed in the whole density's basins, so they can differ from all-electron ones. The warm-ups start from neutral atoms' density, which in a charged cell draws a harmless warning from VASP's mixer (BRMIX).", "definitions": "A positive shift is to a higher binding energy. It's that between two peaks of one sample, with one Fermi level, in the limit of few defects. A defect that moves the Fermi level also moves all the peaks together, which isn't counted. A charged defect's own potential is counted, with no screening by free carriers or by a nearby defect of the other sign. The initial-state part is from the Kohn–Sham core level in the ground state, and the screening part is the rest, which is negative where the electrons screen the hole better than at the reference. The final state is the one that an SCF with a closed shell reached, and there are no satellites, widths or intensities. Few atoms lie beside a dilute defect, so a shift doesn't show that its peak could be seen. A small v is a vacancy.", "lab_check": "This method missed its lab check, whose mark was a mean miss of 25%. On 36 shifts of a host's atom with one or two known bonds changed, r²SCAN's mean miss was 0.63 eV, or 56% of the measured shifts' mean size (59% in HSE06 and 52% in PBEsol). Of the 34 that were measured at 0.3 eV or more, it gave 33 the right sign and 1 almost no shift, but it gave the smaller shift of Si–H in silicon the wrong sign. All are lines of O, C, Si, Ge or As, so no metal's line was checked, and none was measured at a lone defect in a bulk crystal. They are of the same bond at a surface, at an interface or in a film, where its strain, screening and charge differ. Our shift was too large in 13 of the 14 where our defect was charged (mostly O–H), and too small in 15 of the 22 where it was neutral. On 6 shifts between two forms of a guest, mostly in heavily doped or implanted samples, r²SCAN's mean miss was 2.55 eV (89%), with every sign right. Most of that miss is from two shifts in SiO₂ between forms of opposite charge, which it made about 2.5 times too large.", "known_error": "In our tests in r²SCAN, a cell about twice as large moved 35 shifts at 16 charged defects by a mean 0.02 eV (1.5% of their mean size) and at most 0.08, and 12 shifts at 6 neutral ones by a mean 0.04 eV (6%) and at most 0.15, at a deep defect in silicon. A cutoff of 600 eV with harder PAW files for the light elements moved 20 shifts by a mean 0.01 eV (0.7%). Like atoms' core levels in the perfect cells differ by up to 0.04 eV, and mostly by under 0.01, so a shift of under 0.1 eV means little. Searching 47 defects again, with three times the random moves, found a state that was over 0.1 eV lower at 5 of their 154 stable charges (3%), all in oxides.", "notes": ["Sc's own line isn't given, as this defect is the reference for Sc's other forms in this crystal."], "lines": [{"line": "O 1s", "atom": "O7", "which": "the O whose bonds the defect changes most, or one of several such, which is on or near a site of its own, 2.2 Å from the nearest part of the defect", "neighbours_in_r²SCAN": "3 In at 2.13 to 2.20 Å and 1 Sc at 2.20 Å", "Bader_charge_in_r²SCAN_e": -1.31, "against": "the line of O in the perfect crystal", "shift_eV": {"r²SCAN": -0.11, "HSE06": -0.11, "PBEsol": -0.11}, "agreement_between_methods": "The three methods agree on the sign. They span 0.00 eV, or 0% of their mean size.", "parts_in_r²SCAN_eV": {"initial_state": -0.2, "screening": 0.09}, "alignment_and_images_included_in_r²SCAN_eV": -0.06, "reference_sites_in_r²SCAN": [{"neighbours": "4 In at 2.13 to 2.23 Å", "Bader_charge_e": -1.29}]}, {"line": "In 3d", "atom": "In10", "which": "of the In at and around the defect, the one with the largest initial-state shift, which is on or near a site of its own, 3.4 Å from the nearest part of the defect", "neighbours_in_r²SCAN": "6 O at 2.13 to 2.24 Å", "Bader_charge_in_r²SCAN_e": 1.93, "against": "the line of In on the same kind of site in the perfect crystal", "shift_eV": {"r²SCAN": -0.02, "HSE06": -0.02, "PBEsol": -0.02}, "shift_from_the_mean_line_of_all_its_sites_eV": {"r²SCAN": -0.01, "HSE06": -0.01, "PBEsol": -0.01}, "agreement_between_methods": "The three methods agree that it's within 0.1 eV of zero. They span 0.00 eV.", "parts_in_r²SCAN_eV": {"initial_state": -0.02, "screening": 0.0}, "alignment_and_images_included_in_r²SCAN_eV": -0.06, "reference_sites_in_r²SCAN": [{"share": 0.25, "neighbours": "6 O at 2.18 Å", "Bader_charge_e": 1.94, "shift_from_the_mean_eV": -0.04}, {"is_this_atom's": true, "share": 0.75, "neighbours": "6 O at 2.13 to 2.23 Å", "Bader_charge_e": 1.93, "shift_from_the_mean_eV": 0.01}]}], "structure_in_r²SCAN": {"shape": "One Sc lies on a 6-fold site of In, with 6 O at 2.09 to 2.20 Å. The site of In that holds Sc is of kind 2 of 2, which has 6 O at 2.13 to 2.23 Å in the perfect crystal.", "largest_force_eV_per_Å": 0.03, "triplet_above_the_closed_shell_at_this_structure_and_k_point_eV": 2.36, "nearest_and_most_shifted_atoms": {"columns": "atom, x, y and z (Å from the defect's middle), Bader charge (e), and initial-state shift (eV; In 3d and O 1s) from its own site in the perfect crystal, or for one of the defect's own atoms from its reference", "rows": ["Sc1 0.000 0.000 0.000 +2.10 –", "O2 1.520 0.937 -1.087 -1.32 -0.20", "O3 1.520 -0.937 1.088 -1.32 -0.20", "O4 -0.732 -1.309 -1.526 -1.31 -0.14", "O5 -0.734 1.311 1.527 -1.31 -0.14", "O6 -1.209 -1.408 1.185 -1.31 -0.19", "O7 -1.209 1.410 -1.184 -1.31 -0.20", "In8 -2.186 0.002 -2.530 +1.94 +0.00", "In9 -2.186 0.000 2.532 +1.94 +0.01", "In10 0.341 2.188 -2.531 +1.93 -0.02", "In11 0.341 -2.187 2.532 +1.93 -0.02", "In12 -2.188 -2.534 -0.332 +1.93 +0.00", "In13 -2.188 2.536 0.335 +1.93 -0.01", "O14 -3.528 -0.970 -1.114 -1.29 +0.01", "O15 -3.529 0.971 1.115 -1.29 +0.01", "In16 2.876 0.001 2.531 +1.94 +0.00", "O17 -0.851 -4.099 -1.114 -1.28 +0.02", "O18 -0.852 4.101 1.116 -1.28 +0.02"]}, "primitive_cell_Å": ["5.0785 5.0785 5.0785", "5.0785 -5.0785 -5.0785", "-5.0785 5.0785 -5.0785"], "supercell_matrix": [[-1, 1, 0], [-1, -1, -2], [-1, -2, -1]], "nearest_image_Å": 14.4}, "run_times": ["r²SCAN relaxation in VASP, with core levels and a triplet's single point (160 atoms): 1,267 s on 16 vCPUs (Intel Xeon).", "r²SCAN relaxation of the perfect cell in VASP, with core levels and Bader charges (160 atoms): 545 s on 16 vCPUs (AMD EPYC).", "r²SCAN single point in VASP, and its Bader charges in critic2, 2 runs (160 atoms): 671 to 965 s each on 16 vCPUs (AMD EPYC).", "r²SCAN single points without a core hole and with each, in VASP, from a semilocal warm-up, 3 runs (160 atoms): 1,473 to 2,514 s each on 16 vCPUs (AMD EPYC, Intel Xeon).", "HSE06 single point without a core hole, in VASP, from a semilocal warm-up, 2 runs (160 atoms): 1,614 to 3,024 s each on 16 vCPUs (AMD EPYC, Intel Xeon).", "HSE06 single point with a core hole, in VASP, from a semilocal warm-up, 5 runs (160 atoms): 1,408 to 2,764 s each on 16 vCPUs (AMD EPYC, Intel Xeon).", "PBEsol single points without a core hole and with each, in VASP, from a semilocal warm-up, 3 runs (160 atoms): 446 to 1,198 s each on 16 vCPUs (AMD EPYC).", "PBEsol single point without a core hole, in VASP, from a semilocal warm-up (160 atoms): 215 s on 16 vCPUs (AMD EPYC)."]}